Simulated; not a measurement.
{"material": "amorphous Fe₅₄Co₁₈Ta₁₈B₁₀", "nominal_atomic_percent": {"B": 10.0, "Co": 18.0, "Fe": 54.0, "Ta": 18.0}, "how_its_cells_were_made": "The learned potential PET-OMat-S 1.0 cooled 4 melts of about 100 atoms (starting temperature 3700 to 4200 K) at 100 to 120 K/ps, with its pressure corrected to DFT's, to 45% of their starting temperature, and then to 300 K in a few ps. VASP, in r²SCAN at one k-point, with collinear spin from a ferromagnetic start, then relaxed each glass's atoms and volume at 0 K. So fast a quench leaves more disorder than a real glass has, and the composition may really crystallise or unmix.", "cell": "Number 1 of 3. One cell's values scatter about the glass's.", "atoms_in_the_cell": {"B": 10, "Co": 18, "Fe": 54, "Ta": 18}, "structure": {"method": "A learned potential's quench, relaxed in r²SCAN by VASP.", "cubic_cell_side_angstrom": 10.669, "positions_angstrom": {"B": [[6.36, 5.35, 7.78], [5.8, 2.26, 7.67], [0.53, 5.55, 4.78], [7.36, 1.49, 10.46], [8.79, 4.36, 0.2], [6.78, 4.17, 2.69], [3.68, 4.98, 2.62], [3.5, 8.59, 9.82], [9.79, 4.49, 4.89], [8.49, 5.82, 10.01]], "Co": [[4.17, 9.15, 1.02], [10.32, 9.91, 8.22], [3.68, 6.99, 1.85], [7.66, 9.62, 5.46], [1.68, 8.67, 6.45], [1.21, 6.07, 9.98], [9.49, 9.77, 3.98], [5.4, 9.39, 9.47], [10.03, 4.68, 9.16], [9.44, 8.38, 6.55], [0.12, 8.11, 2.49], [6.26, 3.78, 6.58], [6.31, 5.33, 9.98], [6.94, 10.24, 3.02], [6.5, 0.72, 8.84], [10.66, 4.53, 1.24], [2.24, 3.77, 1.97], [5.88, 7.95, 2.11]], "Fe": [[8.86, 4.3, 6.86], [5.64, 7.27, 8.29], [5.51, 5.54, 1.73], [8.08, 1.1, 4.43], [9.64, 2.54, 5.45], [9.98, 6.69, 0.77], [5.14, 2.57, 9.92], [8.86, 0.64, 9.33], [9.66, 5.84, 3.22], [7.87, 5.65, 1.43], [0.78, 4.02, 6.27], [9.45, 2.52, 10.63], [4.4, 5.48, 6.39], [3.58, 9.26, 7.89], [9.59, 9.2, 0.05], [7.21, 9.85, 0.28], [4.73, 7.05, 10.45], [1.11, 3.37, 10.26], [1.78, 0.31, 7.56], [7.88, 1.43, 6.96], [9.99, 0.14, 6.08], [0.25, 10.24, 1.98], [0.63, 3.59, 3.7], [2.96, 1.96, 0.64], [4.11, 7.94, 6.05], [0.59, 2.07, 1.65], [3.27, 0.0, 9.94], [8.16, 6.28, 8.05], [2.28, 6.5, 5.55], [7.06, 3.16, 0.89], [7.05, 6.18, 3.61], [5.7, 8.72, 4.37], [4.8, 3.31, 1.74], [2.65, 4.38, 4.63], [1.39, 8.65, 8.88], [2.09, 4.43, 8.18], [4.32, 6.51, 4.05], [1.2, 10.07, 4.55], [2.74, 2.25, 8.94], [6.38, 2.04, 3.07], [10.49, 1.24, 3.7], [8.96, 6.36, 5.38], [2.55, 10.59, 1.95], [1.37, 1.77, 5.56], [2.87, 8.54, 3.53], [4.68, 4.35, 8.46], [0.25, 7.71, 4.72], [4.38, 0.79, 7.87], [7.43, 7.53, 10.47], [7.69, 3.99, 4.76], [5.77, 1.4, 5.39], [4.64, 10.48, 3.25], [5.77, 9.66, 6.84], [9.9, 7.46, 9.18]], "Ta": [[8.68, 0.71, 1.62], [0.76, 0.53, 10.29], [3.62, 2.8, 6.49], [8.97, 3.33, 2.69], [8.35, 8.21, 2.36], [10.54, 2.28, 8.0], [3.05, 6.78, 8.29], [3.53, 10.52, 5.51], [5.36, 0.78, 0.99], [5.16, 4.06, 4.3], [3.1, 1.98, 3.49], [7.6, 3.39, 8.91], [6.62, 6.99, 5.99], [1.56, 6.08, 2.72], [7.8, 9.09, 8.34], [1.75, 8.25, 0.64], [3.43, 4.73, 0.02], [0.27, 6.32, 7.22]]}}, "density": {"method": "The volume that VASP's r²SCAN gave after the learned potential's quench.", "known_error": "Against 31 measured amorphous metals it was 3% high on average, and its root-mean-square error in a change was 9%.", "g_per_cm3": 10.2}}